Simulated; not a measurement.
{"formula": "LaRh2PdB", "space_group": "P4/mmm", "property": "electric field gradients and quadrupole couplings", "method": {"name": "r²SCAN", "program": "our DFT code", "known_error": "In our tests on 74 crystals, 83 quadrupole couplings of various elements lay typically 10% from the measured ones, and within 25% four times in five, though small ones can be far off."}, "notes": ["The gradients are for atoms at rest. Vzz is the tensor's principal value of largest size. A coupling is the size of eQVzz/h, for the isotope's tabulated quadrupole moment Q (Stone, IAEA, INDC(NDS)-0833, 2021).", "The gradient at Pd is what is left of large parts that cancel. In our repeats of gradients over 0.3 × 10²¹ V/m² that passed our other checks, our DFT code's and VASP's sizes differed by over a quarter at 3 of 36 sites of Pd and 12 of 55 of Pt."], "caution": "Some of these results are doubtful; see the notes after them.", "values": {"sites": {"La": {"Vzz_1e21_V_per_m2": -0.5, "asymmetry": 0.0, "isotope": "139La", "quadrupole_coupling_size_MHz": 2.51, "highest_NQR_line_MHz": 0.538}, "Rh": {"Vzz_1e21_V_per_m2": -4.71, "asymmetry": 0.81}, "Pd": {"Vzz_1e21_V_per_m2": -8.36, "asymmetry": 0.0, "isotope": "105Pd", "quadrupole_coupling_size_MHz": 133, "highest_NQR_line_MHz": 40.0}, "B": {"Vzz_1e21_V_per_m2": 0.36, "asymmetry": 0.0, "Vzz_axis": "along c (towards a neighbouring Pd)", "isotope": "11B", "quadrupole_coupling_size_MHz": 0.356, "highest_NQR_line_MHz": 0.178}}}, "structure": {"cell": {"a": 4.275, "c": 4.314}, "sites": [["La", "1a", 0, 0, 0], ["Rh", "2e", 0, 0.5, 0.5], ["Pd", "1c", 0.5, 0.5, 0], ["B", "1d", 0.5, 0.5, 0.5]], "relaxed_in": "r²SCAN", "starting_structure": "a calculated one from the Open Quantum Materials Database"}, "ground_state": {"method": "r²SCAN", "program": "our DFT code", "energy_above_hull_meV_per_atom": 13, "magnetic_order": "none"}, "notes_on_the_results": {"notes": ["By Löwdin's projections, B's p orbital along the axis of Vzz holds 0.84 electrons, and the two across it 0.86 each on average. These counts move charge from anions to cations, so they compare only between sites with like neighbours, and to about 0.03 electron. In our tests an imbalance of under 0.2 electron followed the gradient poorly.", "At La, Rh and Pd, a coarser mesh of k-points may change the gradient by up to a quarter, or by 0.04 × 10²¹ V/m² where it is small.", "Where the asymmetry is near 1, Vzz's sign and axis say little."]}, "run_times": {"this_property": ["Our DFT code, r²SCAN single point with electric field gradients, 2 runs (5 atoms): 16 s (2,304 k-points) and 30 s (5,096 k-points) on 4 vCPUs (AMD EPYC).", "Our DFT code, r²SCAN single point (5 atoms, 1,024 k-points): 11 s on 4 vCPUs (AMD EPYC).", "Together these used 3.8 vCPU-minutes."]}}